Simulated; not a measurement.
{"material": "amorphous Sb₂₄In₁₈Se₅₈", "family": "infrared chalcogenide glasses", "design": {"base": "Se", "second": "Sb", "second_percent": 24, "third": "In", "third_percent": 18, "fourth": null, "fourth_percent": 0}, "nominal_atomic_percent": {"In": 18.0, "Sb": 24.0, "Se": 58.0}, "method": "A learned potential (a NEP) cooled 6 melts of about 100 atoms (starting temperature 1200 K) at 2.1 to 6.3 K/ps, under 0.3 GPa, and another, PET-MAD, annealed them. r²SCAN+rVV10 then relaxed each glass's atoms and volume at 0 K. The melts were cooled under a load, which was chosen to bring six trial glasses near their measured densities. So fast a quench leaves more disorder than a real glass has, and the composition may really crystallise or unmix. VASP then calculated the cells in r²SCAN+rVV10 at one k-point, without spin. A cell counts as relaxed if no force is over 0.15 eV/Å. A learned potential proposes how the ions follow a strain or a field, and directions in which it slides are pinned. That can leave one cell's modulus a fifth too high. The moduli are Voigt's averages, an upper bound. Neighbours are counted within 0.4 Å of the sum of their covalent radii but not across four-membered rings, and their means are over the atoms. The mean bond length averages each kind of bond's median. The formation energy is from the elements' crystals and molecules, whose runs had their own cutoff and k-meshes, with no correction. The electrons' responses are plain r²SCAN's. The spectrum is of independent electrons on a finer mesh, with the empty bands raised by HSE06's shift. Tauc's line is fitted where α is 100,000 to 400,000 per cm. The index is at 1550 nm, from that spectrum alone. The index leaves out the defects' absorption, below the Tauc gap or under 0.25 eV in r²SCAN. A nearly gapless cell's index can be a fifth from the others'.", "check_against_measurements": {"summary": "Against measurements on chalcogenide films and glasses, this method's mean error, and its root-mean-square error in a change, were: density 3% low and 4% (32 cases, and 1 with no value); Young's modulus 14% low and 20% (32 cases); index 7% high and 11% (18 cases); dielectric constant κ 4% high and 24% (8 cases, and 2 with no value); Tauc gap 22% low and 29% (27 cases). Over amorphous materials of all sorts, they were 1% high and 2% for 50 bond lengths, and 1% high and 13% for 53 coordination numbers. Between like materials the Tauc gap did no better than predicting no change. There were too few cases to judge dielectric constant κ. No formation energy or thermal conductivity was compared.", "properties": {"density": {"bar": "met", "least_change_taken_as_resolved": "10%"}, "Young's modulus": {"bar": "missed, with an error in a change of 20%, against a bar of 13% and 44% for predicting no change", "least_change_taken_as_resolved": "22%"}, "refractive index": {"bar": "missed, with an error in a change of 11%, against a bar of 3.5% and 22% for predicting no change", "least_change_taken_as_resolved": "13%"}, "mean bond length": {"bar": "missed, with an error in a change of 2.7% among films, against a bar of 2% and 22% for predicting no change", "least_change_taken_as_resolved": "4%"}, "mean coordination number": {"bar": "missed, with an error in a change of 13% (15% among films), against a bar of 10% and 69% for predicting no change", "least_change_taken_as_resolved": "17%"}}, "failed": {"Tauc gap, between like materials": "an error in a change of 29%, against a bar of 9% and 24% for predicting no change"}}, "remarks": ["Tauc's line is fitted to the cells' mean r²SCAN spectrum of independent electrons, raised by that much, where α is 100,000 to 400,000 cm⁻¹."], "density_g_per_cm3": {"mean": 5.372, "standard_error": 0.027, "cells": 4}, "youngs_modulus_gpa": {"mean": 25.493, "standard_error": 1.167, "cells": 4}, "refractive_index": {"mean": 3.156, "standard_error": 0.048, "cells": 2}, "static_dielectric_constant": {"mean": 26.925, "standard_error": 2.613, "cells": 2}, "tauc_gap_ev": {"mean": 1.402, "standard_error": 0.031, "cells": 2}, "mean_coordination": {"mean": 3.115, "standard_error": 0.026, "cells": 4}, "mean_bond_length_angstrom": {"mean": 2.679, "standard_error": 0.004, "cells": 4}, "formation_energy_ev_per_atom": {"mean": -0.351, "standard_error": 0.002, "cells": 4}, "reuss_lower_bound_on_youngs_modulus_gpa": 23.884, "neighbours": {"In": {"Sb": {"number": 0.042, "median_distance_angstrom": 2.913}, "Se": {"number": 4.514, "median_distance_angstrom": 2.69}}, "Sb": {"In": {"number": 0.031, "median_distance_angstrom": 2.913}, "Sb": {"number": 0.333, "median_distance_angstrom": 2.936}, "Se": {"number": 2.906, "median_distance_angstrom": 2.65}}, "Se": {"In": {"number": 1.401, "median_distance_angstrom": 2.69}, "Sb": {"number": 1.203, "median_distance_angstrom": 2.65}}}, "spectrum": {"note": "Near and below the gap it includes the defect states that so fast a quench leaves.", "photon_energy_ev": [0.4, 0.9, 1.4, 1.9, 2.4, 2.9, 3.4, 3.9, 4.4], "epsilon_2": [0.0, 1.545, 0.54, 3.031, 6.864, 10.666, 12.628, 13.202, 11.93]}, "notes_on_the_results": {"remarks": ["4 of the 6 melts showed Bragg peaks at first, and ended amorphous only when cooled again, faster.", "2 of the 6 melts ended with crystallites or stacked layers, and are left out.", "HSE06's highest filled and lowest empty levels at Γ, which may be a defect's, lie 0.72, 1.39 eV apart in the cells. It puts the six levels on each side of the gap 0.38 eV further apart, on average, than r²SCAN does.", "The cells' own indices are 3.108, 3.204, and those cells' mean density is 5.400 g/cm³."]}, "run_times": ["melt and quench on a learned NEP in LAMMPS, and an anneal on PET-MAD-S 1.6, 6 runs (100 atoms): 1,287 to 1,893 s each on 4 vCPUs (AMD EPYC).", "r²SCAN+rVV10 relaxation in VASP, 4 runs (100 atoms): 675 to 1,967 s each on 16 vCPUs (AMD EPYC, Intel Xeon).", "r²SCAN response to a field in VASP, 2 runs (100 atoms): 2,423 to 3,389 s each on 16 vCPUs (AMD EPYC, Intel Xeon).", "r²SCAN+rVV10 force constants in VASP, 2 runs (100 atoms): 573 to 790 s each on 16 vCPUs (AMD EPYC).", "r²SCAN+rVV10 elastic constants in VASP, 4 runs (100 atoms): 448 to 897 s each on 16 vCPUs (AMD EPYC).", "HSE06 levels in VASP, 2 runs (100 atoms): 237 to 289 s each on 16 vCPUs (AMD EPYC).", "r²SCAN optical spectrum in VASP, 2 runs (100 atoms): 481 to 578 s each on 16 vCPUs (AMD EPYC, Intel Xeon)."]}